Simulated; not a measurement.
{"formula": "KGdTe2", "space_group": "R-3m", "property": "magnetic ground state among collinear orders", "method": {"name": "r²SCAN+rVV10", "program": "dft", "known_error": "On compounds whose moments are Gd's in our tests, it told rightly whether a magnet has a net moment or is an antiferromagnet in 74 of 88, and gave a net moment to 14 of the 68 antiferromagnets. Its competing phases and elements may have used one too. Put on one zero, their energies agreed within 0.13 meV per atom in nine of ten, but about one magnetic run in fifty ended in another state."}, "notes": ["The moments are spins alone, and a site's is that within a sphere whose radius is about 0.4 of its atom's shortest bond.", "The values with spin–orbit coupling rest on a further run, with no atom moved and the spins started along c. All the others leave it out.", "The gap in r²SCAN+rVV10 is typically 20 to 30% too narrow, by our tests.", "With spin–orbit coupling a gap in r²SCAN+rVV10 is usually too narrow, so it needn't be nearer the real one than the gap without.", "The nearest spins form triangles, whose three spins can't all be opposed. So a non-collinear order, which this search leaves out, may be lower."], "caution": "Some of these results are doubtful; see the notes after them.", "structure": {"cell": {"a": 4.501, "c": 24.287}, "sites": [["K", "3a", 0, 0, 0], ["Gd", "3b", 0, 0, 0.5], ["Te", "6c", 0, 0, 0.2378]], "relaxed_in": "r²SCAN+rVV10", "starting_structure": "a measured one from the Crystallography Open Database"}, "values": {"magnetic_order": "antiferromagnetic", "kind_of_order_is_decided_in_this_method": true, "net_moment_μB_per_formula_unit": 0.0, "site_moments_μB": {"Gd": [7.03, -7.03]}, "with_spin_orbit": {"sizes_of_spin_moments_μB": {"Gd": 7.0}}, "without_it_on_the_same_k_points": {"sizes_of_spin_moments_μB": {"Gd": 7.03}}, "list_of_orders": [{"order": "the ground state's order (spins opposed in 2/3 of the Gd–Gd pairs at 4.50 Å and 2/3 at 8.50 Å)", "energy_meV_per_magnetic_atom": -1.1}, {"order": "spins opposed in 2/3 of the Gd–Gd pairs at 4.50 Å and 1/3 at 8.50 Å", "energy_meV_per_magnetic_atom": -1.1}, {"order": "spins opposed in none of the Gd–Gd pairs at 4.50 Å and all at 8.50 Å", "energy_meV_per_magnetic_atom": 0.0}, {"order": "parallel spins", "energy_meV_per_magnetic_atom": 0}]}, "ground_state": {"method": "r²SCAN+rVV10", "program": "dft", "energy_above_hull_meV_per_atom": 0}, "notes_on_the_results": {"notes": ["By their coarse meshes of k-points, the list's energies can be several meV off.", "Spins are opposed in 2/3 of the Gd–Gd pairs at 4.50 Å. The spins form alternating (012) layers, 3.7 Å apart.", "This is the lowest state found from four collinear starts. The list's distances and energies, per Gd, are from rougher runs with fewer k-points, on the structure relaxed from parallel spins. With the two compared states relaxed and with the full k-points, this state lies 1.1 meV per Gd below parallel spins."]}}